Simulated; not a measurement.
{"formula": "LiTl3Sb2Se6", "space_group": "C2/m", "property": "Mössbauer parameters", "of": {"nucleus": "121Sb"}, "method": {"name": "r²SCAN+rVV10", "program": "dft", "known_error": "In our tests its isomer shifts missed 16 measured ones by 0.5 mm/s on average, and its quadrupole couplings missed 83 measured ones of various elements, three of them Sb's, by 10% in the median."}, "notes": ["The parameters are for atoms at rest. Velocities are for the γ ray of 37.13 keV. The coupling is eQVzz, for the ground level's tabulated quadrupole moment Q of −543 mb (Stone, IAEA, INDC(NDS)-0833, 2021).", "The isomer shift is against InSb, from the density at the nucleus by a straight line that is fitted to the measured shifts of 16 sites. In our tests that line put InSb itself at +0.47 mm/s, and not at zero. How well it ranks similar crystals hasn't been tested.", "Spin–orbit coupling is left out, which can move the gradients at and beside Tl and Sb. In our tests it moved some heavy elements' by next to nothing, and Bi's in Bi₂Se₃ by over half.", "Where the asymmetry is near 1, the signs and Vzz's axis say little."], "caution": "Some of these results are doubtful; see the notes after them.", "structure": {"cell": {"a": 7.073, "b": 12.307, "c": 7.505, "beta": 108.17}, "sites": [["Li", "2a", 0, 0, 0], ["Tl", "2d", 0, 0.5, 0.5], ["Tl", "4h", 0, 0.1622, 0.5], ["Sb", "4g", 0, 0.3338, 0], ["Se", "4i", 0.261, 0, 0.7902], ["Se", "8j", 0.2421, 0.167, 0.2227]], "relaxed_in": "r²SCAN+rVV10", "starting_structure": "a calculated one from the Alexandria database"}, "values": {"sites": {"Sb": {"isomer_shift_mm_per_s": -5.54, "quadrupole_coupling_mm_per_s": 0.16, "Vzz_1e21_V_per_m2": 0.37, "asymmetry": 1.0}}}, "ground_state": {"method": "r²SCAN+rVV10", "program": "dft", "energy_above_hull_meV_per_atom": 26, "magnetic_order": "none"}, "notes_on_the_results": {"notes": ["At Sb, a coarser mesh of k-points changes the quadrupole coupling by 0.04 mm/s.", "At Sb the asymmetry is so near 1 that the quadrupole coupling and Vzz have no sign.", "By Löwdin's projections, Sb's valence shell holds 1.83 s and 2.48 p electrons, of which the p orbital along the axis of Vzz holds 0.82 electrons, and the two across it 0.83 each on average. These counts move charge from anions to cations, so they compare only between sites with like neighbours, and to about 0.03 electron. In our tests an imbalance of under 0.2 electron followed the gradient poorly. In a few test crystals an s electron was worth about −19 mm/s of shift, and a p electron +1."]}, "run_times": {"this_property": ["r²SCAN+rVV10 single point with electric field gradients, 2 runs (12 atoms): 21 s (288 k-points) and 32 s (648 k-points) on 16 vCPUs.", "r²SCAN+rVV10 single point (12 atoms, 288 k-points): 22 s on 16 vCPUs (Intel Xeon).", "Together these used 20 vCPU-minutes."]}}